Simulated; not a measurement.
{"formula": "NiRu2Ir9", "space_group": "P4/mmm", "property": "magnetic ordering temperature, exchange couplings and magnons", "method": {"name": "r²SCAN linear response, with a classical Monte Carlo", "program": "The DFT code and UppASD 6.0.2"}, "notes": ["The spins are turned slightly, with all the electrons free to relax, and the energy is mapped on E = −Σ J e·e over pairs of unit vectors, so a positive J favours parallel spins.", "The model leaves out anisotropy, which can hold a collinear order against a small gain.", "The Curie–Weiss temperature is much rougher than an ordering temperature, and can have the wrong sign where couplings compete.", "A coupling's neighbours are the number of such pairs that an atom of its first site has, on average.", "An element's sites are numbered as they come in the structure.", "The values leave out spin–orbit coupling."], "caution": "Some of these results are doubtful; see the notes after them.", "values": {"curie_temperature_K": null, "mean_field_temperature_K": null, "curie_weiss_temperature_K": -5.7, "model_keeps_the_order": false, "magnon_bandwidth_meV": null, "mean_spins_with_what_they_induce_μB": {"Ni": 0.67}, "chief_couplings": [{"pair": "Ni–Ni", "distance_Å": 3.81, "neighbours": 4, "J_meV": 1.18}, {"pair": "Ni–Ni", "distance_Å": 5.39, "neighbours": 4, "J_meV": -1.77}, {"pair": "Ni–Ni", "distance_Å": 7.62, "neighbours": 4, "J_meV": -0.16}, {"pair": "Ni–Ni", "distance_Å": 10.77, "neighbours": 4, "J_meV": -0.3}, {"pair": "Ni–Ni", "distance_Å": 12.05, "neighbours": 8, "J_meV": -0.09}, {"pair": "Ni–Ni", "distance_Å": 12.05, "neighbours": 8, "J_meV": 0.03}, {"pair": "Ni–Ni", "distance_Å": 16.16, "neighbours": 4, "J_meV": 0.56}, {"pair": "Ni–Ni", "distance_Å": 21.55, "neighbours": 4, "J_meV": 0.18}]}, "structure": {"cell": {"a": 3.809, "c": 11.442}, "sites": [["Ni", "1a", 0, 0, 0], ["Ru", "2g", 0, 0, 0.3275], ["Ir", "1c", 0.5, 0.5, 0], ["Ir", "2e", 0, 0.5, 0.5], ["Ir", "2h", 0.5, 0.5, 0.3341], ["Ir", "4i", 0, 0.5, 0.166]], "relaxed_in": "r²SCAN", "starting_structure": "a calculated one from the Alexandria database"}, "ground_state": {"method": "r²SCAN", "program": "dft", "energy_above_hull_meV_per_atom": 14, "magnetic_order": "ferromagnetic", "kind_of_order_is_decided_in_this_method": false}, "notes_on_the_results": {"notes": ["In this calculation it is a metal. The moment on Ir1 (0.17 μB) counts as induced, and not as a spin. Induced moments are by Hirshfeld's partitioning.", "All of one atom's couplings add up to: Ni −1.47 meV. The model fades them out between 12 and 24 Å, and each sum is of the faded ones, though the chief couplings are given whole. Couplings that aren't listed change these sums markedly.", "Cooled in UppASD, the model ends in a spiral or canted state, 3.6 meV per spin below this order. In that state the Ni–Ni pairs at 3.81 Å that are parallel in this order have a mean cosine of +0.25, and the Ni–Ni pairs at 5.39 Å that are parallel in this order have a mean cosine of −0.50.", "In a classical Monte Carlo (UppASD) the cooled state orders at 7.9 K, against 22 K in mean field. Since that state isn't the collinear order that was calculated, neither of its temperatures is given as a value. Couplings from small turns may not hold so far from the calculated order, so they suggest only that turning some spins would lower it. In one direction its order has next to no stiffness, since its layers or chains are hardly coupled or since couplings cancel, and a lone layer or chain of such spins never quite orders. So the Monte Carlo's figure is only an estimate: the temperature at which the order spreads across the finite sample that was simulated, or across one of its layers. Whether and where the real crystal orders would depend on its anisotropy and on quantum fluctuations, which are left out.", "The response is on a k-mesh of 486 points, with a smearing of 0.1 eV.", "A metal's distant couplings converge slowly. In our test on 142 metals of up to 16 atoms, by the force theorem, a k-mesh 1.5 times as fine, with the couplings faded out by 36 Å, changed the mean-field temperature by a median 1%. It changed those stiffnesses and magnon speeds that we would give as values by a median 3%, and one in ten by over 14%, and it reversed the order's stability against small turns in 9 of the metals.", "The remaining notes are on the crystal's structure and ground state.", "The magnetic order is undecided, since the lowest states are too close to rank with confidence. DFT often gives a metal weak moments that the real one lacks, so this one's may not be real."]}, "run_times": {"this_property": ["r²SCAN single point (12 atoms, 100 k-points, spin-polarised, light settings): 14 s on 4 vCPUs (AMD EPYC).", "r²SCAN single point with exchange couplings (12 atoms, 486 k-points, spin-polarised): 13 min on 8 vCPUs (Intel Xeon).", "UppASD, classical Heisenberg Monte Carlo temperature scan with the model's ground state (1 spin and 166 couplings per cell, supercells of some thousands of spins): 4.8 min on 2 vCPUs (Intel Xeon).", "Together these used 1.9 vCPU-hours."]}}